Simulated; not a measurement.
{"formula": "La3Rh4Si2", "space_group": "C2/m", "property": "Bader charges", "method": {"name": "r²SCAN, with Bader's analysis of the density", "program": "our DFT code", "known_error": "In our tests on over 100 crystals, our DFT code's and VASP's mean charges of an element differed by 0.01 e in the median, and by about 0.3 e at most, in perchlorates, where our DFT code's match a calculation with all the electrons."}, "notes": ["Sites are numbered by element in the order of the structure's list, and are given only where an element's atoms differ by 0.05 e or more.", "A Bader charge is not an oxidation state: in a salt it's usually smaller, and in an alloy it also counts how the atoms share the space.", "Our own script averages the atoms' charges, and gives any maximum of the density on a bond between two like atoms of a non-metal or metalloid to those atoms.", "Electrons between the atoms, as in an electride, count as an atom's unless the density has a maximum there."], "structure": {"cell": {"a": 11.221, "b": 4.168, "c": 8.778, "beta": 111.87}, "sites": [["La", "2a", 0, 0, 0], ["La", "4i", 0.3704, 0, 0.3064], ["Rh", "4i", 0.1549, 0, 0.4338], ["Rh", "4i", 0.2853, 0, 0.9251], ["Si", "4i", 0.3449, 0, 0.6907]], "relaxed_in": "r²SCAN", "starting_structure": "a calculated one from the Alexandria database"}, "values": {"mean_charges_e": {"La": 1.48, "Rh": -1.23, "Si": 0.25}, "charges_of_unlike_sites_e": {"La1": 1.53, "La2": 1.46, "Rh1": -1.29, "Rh2": -1.18}, "mean_basin_volumes_Å3": {"La": 21.9, "Rh": 23.4, "Si": 15.6}}, "ground_state": {"method": "r²SCAN", "program": "our DFT code", "energy_above_hull_meV_per_atom": 68, "magnetic_order": "none"}, "run_times": {"this_property": ["Our DFT code, r²SCAN single point with Bader charges (9 atoms, 480 k-points): 15 s on 16 vCPUs (AMD EPYC)."]}}